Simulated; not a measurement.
{"formula": "PbSnTe2", "space_group": "P4/mmm", "property": "vacancy", "of": {"defect": "Pb vacancy", "charge": 0}, "method": {"name": "r²SCAN+rVV10 supercell, relaxed in a fixed cell", "program": "dft", "known_error": "In 25 pure metals the vacancy's energy was 0.3 eV from the measured one on average and up to 1.1 eV off, and five vacancies other than O's in compounds with a gap were 0.2 to 1.1 eV too low; no alloy or metallic compound was checked, and of magnetic compounds only two oxides, whose O vacancies were 0.3 and 0.9 eV too high."}, "notes": ["Only the neutral defect was calculated, though in a crystal with a gap a charged one may cost less.", "The values leave out spin–orbit coupling.", "The remaining notes are on the crystal's structure and ground state.", "Without spin–orbit coupling, the gap in r²SCAN+rVV10 of a compound of Pb, Bi or Po can be far wider than the real one, as it is in PbTe and Bi₂Te₃.", "With spin–orbit coupling a gap in r²SCAN+rVV10 is usually too narrow, so it needn't be nearer the real one than the gap without."], "structure": {"cell": {"a": 4.537, "c": 6.414}, "sites": [["Pb", "1a", 0, 0, 0], ["Sn", "1d", 0.5, 0.5, 0.5], ["Te", "1b", 0, 0, 0.5], ["Te", "1c", 0.5, 0.5, 0]], "relaxed_in": "r²SCAN+rVV10", "starting_structure": "an ordered model of a disordered alloy, made by putting other elements into a structure from the Materials Project or the Crystallography Open Database and relaxing it with the learned potential PET-OMat"}, "values": {"formation_energy_with_its_atom_put_in_its_element_eV": null, "element_as": null, "change_of_net_moment_muB": null}, "ground_state": {"method": "r²SCAN+rVV10", "program": "dft", "energy_above_hull_meV_per_atom": 8, "magnetic_order": "none"}, "notes_on_the_results": {"notes": ["Its energy isn't settled. The electrons or holes that it frees crowd the bands of so small a supercell, which can make its energy far too high. In a supercell of 64 atoms that repeats every 12.8 Å, the calculation gave 0.34 eV for the vacancy, against fcc Pb (space group Fm-3m). That is after 1.08 eV was taken off, by an estimate, for electrons or holes that crowd the bands. The vacancy is set against the supercell relaxed without it, which lies 0.10 eV under the undistorted crystal. A lone vacancy's energy in this crystal may be very different, so nothing here counts as a value. A learned potential (PET-OMat) gave DFT its first guess. Two further starting structures for DFT had a new bond between two of the vacancy's anions. One of those gave the lowest form, though those anions moved apart again. Its lead over the other forms may include the crystal's own gain."]}, "run_times": {"this_property": ["The learned potential PET-OMat, relaxations of a supercell with a vacancy (63 atoms, 1 defect position): 42 s on 16 vCPUs (AMD EPYC).", "r²SCAN+rVV10 relaxation in a fixed cell, 4 runs (9 k-points): from 33 s (63 atoms, 4 steps) to 2.5 min (63 atoms, 10 steps) on 16 vCPUs (AMD EPYC), summing to 6.0 min.", "r²SCAN+rVV10 single point, 11 runs: from 24 s (63 atoms, 9 k-points) to 1.8 min (63 atoms, 9 k-points, spin-polarised) on 16 vCPUs (AMD EPYC), summing to 13 min.", "r²SCAN+rVV10 single point (4 atoms, 144 k-points): 5 s on 4 vCPUs (AMD EPYC).", "Together these used 5.2 vCPU-hours.", "Its runs, timed or not, include those on the perfect crystal, but not any shared ones behind its element's energy."]}}